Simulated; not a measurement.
{"fragment": "CH3CH(CH3)NCHCH3", "formula": "C5H11N", "face": "θ-CuAl₂(101)", "about": "Part of a network of reactions for the thermal atomic layer deposition of CuAl2 on itself. The slab was cut from the crystal at rev-vdW-DF2's lattice (a = 6.044, c = 4.870 Å), and is 6.3 Å thick, with its lowest 42% of atoms held and Al and Cu outermost. In rev-vdW-DF2 its surface energy is 20% above that of the lowest face that was tried, (001), at chemical potentials midway between those of the film's equilibria with its two neighbouring solids. In rev-vdW-DF2's tests of this slab with Cl, CO and an adatom, a finer k-mesh than the energies' moved an energy of adsorption by up to 0.03 eV (2.5%), a wider cell (where the site was the same) by 0.01 eV (1.1%), and more held layers by 0.11 eV (10.4%), where the percentages are of those energies' mean size. By rev-vdW-DF2's static energies this ending would take up more Al even at the film's Al-poor limit, so a lone fragment here binds to a face that would probably be partly covered. The film is taken to be this form of the crystal, though it may grow in another, or be amorphous.", "method": "Plane-wave PAW DFT. rev-vdW-DF2 made the structures and vibrations, from starts that learned potentials proposed, and r²SCAN+rVV10, optB88-vdW and RPBE are single points on those structures. optB88-vdW is close kin to rev-vdW-DF2, so their agreement shows little, and RPBE has no dispersion, so it binds large fragments too weakly. A star marks what is adsorbed. Each fragment is alone in its cell on a clean face, where a film that grows is crowded and rough. Energies are electronic, with no zero-point energy unless they say so. The slab is Al48Cu24, with its lowest 30 atoms held, in a cell of 1.41 nm² by 25 Å, with a dipole correction. Its k-mesh is 2×2 shifted for structures and 3×3 shifted for energies, which are extrapolated from a Gaussian smearing of 0.2 eV. Each energy had a search for lower electronic states. rev-vdW-DF2's also tested for a magnet, and the other methods have spin only where it found one. Free molecules and solids were relaxed in rev-vdW-DF2 too, in cells and meshes of their own, and each method has one cutoff for them and the slab. Atoms count as bonded within 1.22 times the sum of their covalent radii plus 0.1 Å, and hollows of different stacking aren't told apart. Wavenumbers are with the slab held still, so by the reduced mass the stretch of a bond to one of its atoms is too low, by up to about half where that atom is much the lighter.", "search": "The learned potential PET-MAD relaxed 112 starts, which were made by docking it at random sites. It then tried 96 changes to the lowest. Another learned potential relaxed 144 more starts. DFT relaxed 5 of the proposed structures.", "known_errors": ["Against 9 binding energies of H, O and small molecules on Ru, Rh and Ir, derived from measurements, the mean absolute error was 0.33 eV (29% of the mean size) in rev-vdW-DF2, 0.49 (43%) in r²SCAN+rVV10, 0.33 (29%) in optB88-vdW and 0.29 (25%) in RPBE. In rev-vdW-DF2, all of them were too strong. RPBE's error is mostly that of NH₃ and two alkanes, which it binds too weakly or not at all. In rev-vdW-DF2, 7 differences between them of over 0.2 eV (0.61 on average) were 25% off, and 100% had the right sign. So rev-vdW-DF2 missed our pass mark (0.2 eV and 25%, with differences under 50% off and 85% right in sign). Trends between faces are barely tested. No measured case had a halogen, a precursor or a large ligand, or was on Mo or a compound.", "A random 75 early fragments were searched again, about three times as hard and from another seed. In rev-vdW-DF2 that found a state over 0.1 eV lower (3% of a mean formation energy) in 6 of them, by at most 0.8 eV. The larger ones among them had had about 50 to 65 starts on PET-MAD, where later ones have 112."], "adsorption_energy_eV": {"reaction": "CH3CH(CH3)NCHCH3(g) → CH3CH(CH3)NCHCH3*", "rev-vdW-DF2": -1.29, "r²SCAN+rVV10": -1.43, "optB88-vdW": -1.41, "RPBE": -0.01, "range": "1.42 eV, 137% of their mean size (0.14 eV without RPBE)", "signs": "too near zero to tell"}, "formation_energy_eV": {"reaction": "5 CH4(g) + NH3(g) → CH3CH(CH3)NCHCH3* + 6 H2(g)", "rev-vdW-DF2": 3.23, "r²SCAN+rVV10": 3.7, "optB88-vdW": 3.07, "RPBE": 5.23, "range": "2.16 eV, 57% of their mean size (0.63 eV without RPBE)", "signs": "agree"}, "desorption": {"about": "Whole, by detailed balance with an ideal gas, assuming that every collision sticks with no barrier, on 15 sites a nm². It may react sooner. The adsorbate's atoms vibrate harmonically on a rigid slab, with imaginary modes and those under 50 cm⁻¹ raised to that, which understates the entropy of what is loosely bound.", "°C": [200, 300, 400], "rev-vdW-DF2_zero_point_change_on_adsorbing_eV": 0.03, "free_energy_of_adsorption_at_10_Pa_eV": {"rev-vdW-DF2": [0.15, 0.44, 0.73], "r²SCAN+rVV10": [0.01, 0.31, 0.6], "optB88-vdW": [0.03, 0.32, 0.61]}, "log10_rate_constant_per_s": {"rev-vdW-DF2": [5.5, 7.8, 9.3], "r²SCAN+rVV10": [4.1, 6.6, 8.3], "optB88-vdW": [4.3, 6.8, 8.5], "range": [1.4, 1.2, 1.0]}, "unbound_at_this_structure_or_too_weakly_bound_for_a_rate_in": ["RPBE"]}, "in_rev-vdW-DF2": {"bonded": "C to 1 Al; N to 1 Al and 1 Cu", "bonds_to_the_slab_Å": {"C5–Al(s)": [2.08], "N7–Al(s)": [1.9], "N7–Cu(s)": [2.08]}, "own_bonds_Å": {"C1–C5": 1.53, "C5–N7": 1.49, "N7–C8": 1.5, "C8–C10": 1.53, "C8–C14": 1.52}, "bader_charge_e": -1.37, "bader_charges_e": {"C1": 0.01, "C5": -0.29, "N7": -1.32, "C8": 0.32, "C10": 0.01, "C14": 0.02}, "work_function_eV": {"clean": 4.6, "with_it": 4.27}, "d_band_centre_of_the_bonded_atoms_when_clean_eV": -3.3, "largest_move_of_a_slab_atom_Å": 0.46, "wavenumbers_cm-1": "69 74 85 97 178 198 203 213 257 272 292 377 400 457 538 622 780 837 894 909 920 930 1004 1047 1095 1104 1132 1154 1291 1304 1330 1343 1347 1365 1412 1426 1427 1437 1447 1452 2863 2879 2903 2928 2936 2962 2978 2991 3000 3012 3026", "poses_and_their_eV_above_it_on_the_structures_mesh": [["C to 1 Al; N to 1 Al and 1 Cu", 0.0], ["N to 1 Al", 0.01], ["C to 1 Al; N to 1 Al and 1 Cu", 0.02], ["C to 1 Al; N to 1 Al and 1 Cu", 0.05]], "structure_Å": "C1 0.00 0.00 2.46; H2 -0.35 -0.17 3.49; H3 1.06 0.29 2.51; H4 -0.55 0.87 2.06; C5 -0.17 -1.23 1.57; H6 0.31 -2.10 2.06; N7 -1.59 -1.60 1.27; C8 -2.47 -2.13 2.36; H9 -3.30 -2.63 1.82; C10 -3.11 -1.03 3.22; H11 -3.57 -0.25 2.60; H12 -2.37 -0.55 3.88; H13 -3.90 -1.46 3.85; C14 -1.78 -3.18 3.22; H15 -2.51 -3.65 3.89; H16 -0.99 -2.73 3.85; H17 -1.33 -3.97 2.60; Al(s) 0.79 -1.11 -0.26; Cu(s) -1.23 -2.94 -0.29; Al(s) -2.40 -0.52 -0.07"}, "run_times": ["a search for a fragment's poses with the learned potential PET-MAD (89 atoms): 788 s on 16 vCPUs (AMD EPYC).", "relaxations with a learned potential, and not DFT (89 atoms): 27 s on one shared H100.", "rev-vdW-DF2 relaxation of a slab, 6 runs (72 to 89 atoms): 53 to 299 s each on 16 vCPUs (AMD EPYC, Intel Xeon).", "rev-vdW-DF2 single point on a slab, with a search for lower electronic states, 4 runs (72 to 89 atoms): 18 to 295 s each on 16 vCPUs (AMD EPYC, Intel Xeon).", "r²SCAN+rVV10 single point on a slab, with a search for lower electronic states, 2 runs (72 to 89 atoms): 293 to 322 s each on 16 vCPUs (Intel Xeon).", "optB88-vdW single point on a slab, with a search for lower electronic states, 2 runs (72 to 89 atoms): 32 to 63 s each on 16 vCPUs (AMD EPYC, Intel Xeon).", "RPBE single point on a slab, with a search for lower electronic states, 2 runs (72 to 89 atoms): 27 to 33 s each on 16 vCPUs (AMD EPYC).", "rev-vdW-DF2 force constants of an adsorbate by finite differences in the DFT code, 3 runs (89 atoms): 412 to 517 s each on 16 vCPUs (AMD EPYC)."]}